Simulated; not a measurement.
{"defect": "interstitial C", "place": "0.6 Å into the amorphous SiO₂ from interface 2, the C face, (000-1), of 4H-SiC under nitrided SiO₂", "stack": "nitrided SiO₂ on the polar faces of 4H-SiC", "series": ["interstitial C in a stack of nitrided SiO₂ on the polar faces of 4H-SiC, by its depth at interface 2, the C face, (000-1), of 4H-SiC under nitrided SiO₂"], "model": "The clean cell has 283 atoms and is 11.1 × 11.1 Å in the plane. It repeats 15 Å of 4H-SiC and 12 Å of amorphous SiO₂, with no vacuum. In the plane the 4H-SiC has r²SCAN's lattice constant (a = 3.078 Å). The film is one small, fully bonded network of about 2.3 g/cm³, which stands in for the glass. It has five N atoms near interface 1, but its band edges and permittivity are taken as the pure oxide's. Interface 1 has six Si–O and five Si–N bonds to the film, with one C adatom on three Si. Interface 2 has three C–Si and three C–O bonds to the film, with eight threefold N atoms in place of C. The cell is one of 48 networks that were annealed by switching bonds under a model of springs, with three H atoms on chosen sorts of site. The learned potential PET-MAD relaxed the lowest, and r²SCAN chose among eight for a low energy, a clean gap, a small field in the channel and a usual density. The cell was aged until 47 anneals and pushes with PET-MAD proposed nothing that r²SCAN put 0.01 eV lower. r²SCAN then relaxed its atoms and its period. A real interface has many local structures, and this is only one.", "method": "Plane-wave PAW DFT in our DFT code, with waves that fade out about a cutoff of 510 eV and end at 561, the one k-point (¼, ¼, ¼) and 0.01 eV of Gaussian smearing. The meta-GGA r²SCAN and the screened hybrid HSE06 each relaxed all the atoms, at a fixed lattice. The learned potential PET-MAD, which knows no charge, relaxed 80 starts near this site and proposed 32 forms. Rough neutral single points, and then the relaxed states' orbitals, suggested which charges could be stable with the Fermi level between about -1.6 and 4.7 eV on HSE06's scale below. No charge past ±4 was tried, nor past ±2 in a cell that differs from the clean one only by an O atom or an added H. r²SCAN relaxed the likeliest forms, and some that were built by rule, with the charge +2, +1, 0, −1, −2, −3 or −4. In each charge that it held, it also relaxed any new form among the lowest two that another learned potential found from those forms and 32 or more distortions. That search had two rounds, whose starts and forms are counted together, repeats included. The second had more and other distortions, and handed up to twice as many forms to r²SCAN. In the end, in the model of the images, one Gaussian and its dipole were replaced, unless that gave a lower energy, by three Gaussian charges of either sign, at the defect's centre and 4 Å above and below it, which add up to its own and are fitted to the far atoms' potential. The forms were then ranked again. HSE06 relaxed the lowest of them and further starts, with the charge +2, +1, 0, −1, −2, −3 or −4. Each charge's lowest state was then solved again, in every functional, with a free spin and a search for lower electronic states. A charge counts only if it stays at the defect. Its periodic images are removed by this study's own solution of Komsa and Pasquarello's model, with a Gaussian charge and a fitted dipole between layers of calculated permittivity, lined up at the far atoms. As a check, HSE06 relaxed each state again in a cell of twice the area, without that search. A layer's band edges are calculated apart, in the same functional on a k-mesh, and lined up by the potential at its inner atoms. They are the bulk material's, and lack a thin layer's confinement, though a monolayer's are those of the lone sheet. A crystal's have r²SCAN's shift from spin–orbit coupling, which nothing else has, and a glass's lie in the tails of its bands. No energy has vibrations or temperature.", "known_errors": "Against 10 measured levels of dangling bonds at Si and SiC under SiO₂, HSE06 was 0.58 eV off on average (28% of the gap). That failed our check, as it did no better between like cases than predicting no change. On Si its +1/0 levels were on average 0.31 eV too low (28%), and its 0/−1 levels 0.13 eV too high (12%). On SiC those of a C adatom over a second-layer C, which may not be the measured centre, were 2.01 eV too high (62%). On the hollow site, which was tried afterwards, its +1/0 level was 0.43 eV too low (13%), and its 0/−1 level 0.92 eV too high (28%). Against 46 measured levels of main-group defects in bulk crystals, placed in the middle of such stacks' channels, HSE06 gave a value for 43, and was 0.13 eV off on average (7% of the gap). That missed our marks, but beat predicting no change between like cases. Against 24 measured levels of transition metals placed likewise, HSE06 was 0.18 eV off on average (13% of the gap). That passed our check. Against 9 measured levels in insulators, which are less surely assigned, HSE06 gave a value for 7, and was 0.54 eV off on average (8% of the insulator's calculated gap), mostly too low. That missed our marks, but beat predicting no change between like cases. Against 36 measured valence offsets at insulators, HSE06 was 0.73 eV off on average (36% of their size), mostly too low. That missed our marks, but beat predicting no change between like cases. HSE06's isotropic hyperfine couplings were a median of 22% from 9 measured ones. That missed our marks, but beat predicting no change between like cases. A 4×4 k-mesh moved r²SCAN's formation energies of seven defects by up to 0.03 eV (about 1%) in a stack on Si that is 12 Å wide, and a Si vacancy's by 0.18 eV (about 5%) in one of 11 Å. The search for forms had one round unless the method says two, and it can miss a lower one, above all in a glass. After one round, a harder search put some charge over 0.1 eV lower in r²SCAN in 18 of 70 random defects, by 0.55 eV on average (19% of those formation energies) and up to 1.3. After two, a third round did so in 8 of 50 others, by 0.47 eV on average (23% of those formation energies) and up to 1.0. A state with fewer than two unpaired electrons had our DFT code's light search for lower electronic states, and its standard one lowered none of 180 such states. In 139 defects, VASP's r²SCAN levels on the same structures differed by 0.02 eV on average (0.8% of the first layer's HSE06 gap).", "notes": ["In HSE06 these atoms have left their sites in the clean stack, by up to 3.1 Å: in charge 0 and −1, O233; in charge −2, −3 and −4, Si23 and O233. The energies and levels of such a charge include that rearrangement.", "In charge +1 the atoms ended in different forms in HSE06 and r²SCAN, so part of their difference is one of structure.", "In HSE06's charge −2, −3 and −4 the defect's rebonding has left C38 short of a bond, about 4 Å away and 3.4 Å into the 4H-SiC from interface 2, the C face, (000-1), of 4H-SiC under nitrided SiO₂. A carrier on such an atom counts as staying at the defect, but the place given doesn't follow it there.", "In HSE06's charge −1, −2, −3 and −4 the added atom has pushed one of the stack's own over 2 Å away. The place given is the added atom's, and the trap may lie several Å from it.", "A cell of twice the area moves HSE06's energy of charge −4 by -0.20 eV, so the values aren't converged to better than that.", "The defect may have further levels in its own layer's wider gap, since a charge whose orbital lies in the bands of 4H-SiC can't be kept on it here.", "In charge +2 it lies 0.9 Å into the 4H-SiC from interface 2, the C face, (000-1), of 4H-SiC under nitrided SiO₂.", "In charge +1 it lies 0.9 Å into the 4H-SiC from interface 2, the C face, (000-1), of 4H-SiC under nitrided SiO₂.", "At a level outside the gap of 4H-SiC, one of the two charges would in time give its carrier to those bands. It stays at the defect here, since this thin cell's gap is wider or its own atoms hold it."], "conventions": "Edges, levels and orbitals count from each functional's own valence edge of 4H-SiC, where that layer comes nearest to the defect. A formation energy has the Fermi level there, and exchanges atoms with graphite. A solid element has its r²SCAN structure, a dense k-mesh, and no spin unless it's Cr, Mn, Fe, Co or Ni. Atoms keep their numbers in the clean stack. The near atoms' places count from the defect's centre, with z across the layers. Each is at its periodic image nearest that, so a bond may cross the cell's edge. An IAO charge is an atom's charge in our DFT code's intrinsic atomic orbitals. A distortion includes any shift of whole layers against each other, which so small a cell can exaggerate.", "band_edges_eV": {"HSE06": {"4H-SiC": {"valence": 0.0, "conduction": 3.13}, "amorphous SiO₂": {"valence": -2.27, "conduction": 5.2}}, "HISS": {"4H-SiC": {"valence": 0.0, "conduction": 3.67}, "amorphous SiO₂": {"valence": -2.63, "conduction": 5.92}}, "TASK": {"4H-SiC": {"valence": 0.0, "conduction": 2.96}, "amorphous SiO₂": {"valence": -2.09, "conduction": 6.4}}, "r²SCAN": {"4H-SiC": {"valence": 0.0, "conduction": 2.6}, "amorphous SiO₂": {"valence": -1.84, "conduction": 4.52}}, "G₀W₀ from HSE06, in the bulk crystal, on HSE06's scale, with no like correction to the defect's levels": {"known_error": "G₀W₀'s edges aren't shown to be better than the hybrids'. It has no vertex terms or vibrations, its gap of Si is 1.41 eV, or 26% over the 1.12 measured at room temperature, and a start from r²SCAN made seven crystals' gaps 6 to 15% narrower.", "4H-SiC": {"valence": -0.68, "conduction": 3.01}}}, "lowest held charges as the Fermi level rises through the gap of 4H-SiC": {"HSE06": ["+2", "0"], "HISS": ["+2", "0", "−1"], "TASK": ["+2", "0"], "r²SCAN": ["0"]}, "charge_transition_levels": [{"charges": "+2/+1", "eV": {"HSE06": 0.43, "TASK": 0.31, "r²SCAN": -0.1}, "against 4H-SiC": {"in the gap": ["HSE06", "HISS", "TASK"], "under the valence edge": ["r²SCAN"]}, "in_HSE06": {"both_charges_can_be_the_lowest": false, "mass_weighted_distortion_angstrom_root_u": 2.7, "from the edges of 4H-SiC, eV": {"over_valence": 0.43, "under_conduction": 2.71}, "from the edges of amorphous SiO₂, eV": {"over_valence": 2.7, "under_conduction": 4.77}, "at the fixed atoms of charge +2": {"vertical_level_eV": 2.07, "relaxation_energy_eV": 1.65}, "eV in a cell of twice the area": 0.44}}, {"charges": "+2/0", "eV": {"HSE06": 0.27, "HISS": 0.52, "TASK": 0.09, "r²SCAN": -0.12}, "against 4H-SiC": {"in the gap": ["HSE06", "HISS", "TASK"], "under the valence edge": ["r²SCAN"]}, "in_HSE06": {"both_charges_can_be_the_lowest": true, "mass_weighted_distortion_angstrom_root_u": 7.0, "note": "The two charges differ in their bonds, so the distortion and any relaxation energy include that rebonding, which may have a barrier.", "from the edges of 4H-SiC, eV": {"over_valence": 0.27, "under_conduction": 2.87}, "from the edges of amorphous SiO₂, eV": {"over_valence": 2.54, "under_conduction": 4.93}, "eV in a cell of twice the area": 0.28}}, {"charges": "+1/0", "eV": {"HSE06": 0.11, "HISS": 0.47, "TASK": -0.12, "r²SCAN": -0.13}, "against 4H-SiC": {"in the gap": ["HSE06", "HISS"], "under the valence edge": ["TASK", "r²SCAN"]}, "in_HSE06": {"both_charges_can_be_the_lowest": false, "mass_weighted_distortion_angstrom_root_u": 7.8, "note": "The two charges differ in their bonds, so the distortion and any relaxation energy include that rebonding, which may have a barrier.", "from the edges of 4H-SiC, eV": {"over_valence": 0.11, "under_conduction": 3.03}, "from the edges of amorphous SiO₂, eV": {"over_valence": 2.38, "under_conduction": 5.09}, "at the fixed atoms of charge +1": {"vertical_level_eV": 2.55, "relaxation_energy_eV": 2.44}, "eV in a cell of twice the area": 0.11}}, {"charges": "0/−1", "eV": {"HSE06": 3.22, "HISS": 3.52, "TASK": 3.02, "r²SCAN": 2.72}, "against 4H-SiC": {"over the conduction edge": ["HSE06", "TASK", "r²SCAN"], "in the gap": ["HISS"]}, "in_HSE06": {"both_charges_can_be_the_lowest": true, "mass_weighted_distortion_angstrom_root_u": 16.0, "note": "The two charges differ in their bonds, so the distortion and any relaxation energy include that rebonding, which may have a barrier.", "from the edges of 4H-SiC, eV": {"over_valence": 3.22, "under_conduction": -0.08}, "from the edges of amorphous SiO₂, eV": {"over_valence": 5.49, "under_conduction": 1.98}, "at the fixed atoms of charge −1": {"vertical_level_eV": 1.78, "relaxation_energy_eV": 1.44}, "eV in a cell of twice the area": 3.2}}, {"charges": "−1/−2", "eV": {"HSE06": 4.03, "HISS": 4.3, "TASK": 3.21, "r²SCAN": 3.17}, "against 4H-SiC": {"over the conduction edge": ["HSE06", "HISS", "TASK", "r²SCAN"]}, "in_HSE06": {"both_charges_can_be_the_lowest": false, "mass_weighted_distortion_angstrom_root_u": 15.5, "note": "The two charges differ in their bonds, so the distortion and any relaxation energy include that rebonding, which may have a barrier.", "from the edges of 4H-SiC, eV": {"over_valence": 4.03, "under_conduction": -0.89}, "from the edges of amorphous SiO₂, eV": {"over_valence": 6.3, "under_conduction": 1.17}, "at the fixed atoms of charge −2": {"vertical_level_eV": 1.75, "relaxation_energy_eV": 2.28}, "eV in a cell of twice the area": 4.03}}, {"charges": "−1/−3", "eV": {"HSE06": 3.75, "HISS": 4.11, "TASK": 3.25, "r²SCAN": 3.14}, "against 4H-SiC": {"over the conduction edge": ["HSE06", "HISS", "TASK", "r²SCAN"]}, "in_HSE06": {"both_charges_can_be_the_lowest": true, "mass_weighted_distortion_angstrom_root_u": 15.5, "note": "The two charges differ in their bonds, so the distortion and any relaxation energy include that rebonding, which may have a barrier.", "from the edges of 4H-SiC, eV": {"over_valence": 3.75, "under_conduction": -0.61}, "from the edges of amorphous SiO₂, eV": {"over_valence": 6.02, "under_conduction": 1.45}, "eV in a cell of twice the area": 3.71}}, {"charges": "−2/−3", "eV": {"HSE06": 3.47, "HISS": 3.92, "TASK": 3.3, "r²SCAN": 3.11}, "against 4H-SiC": {"over the conduction edge": ["HSE06", "HISS", "TASK", "r²SCAN"]}, "in_HSE06": {"both_charges_can_be_the_lowest": false, "mass_weighted_distortion_angstrom_root_u": 1.9, "from the edges of 4H-SiC, eV": {"over_valence": 3.47, "under_conduction": -0.33}, "from the edges of amorphous SiO₂, eV": {"over_valence": 5.74, "under_conduction": 1.73}, "at the fixed atoms of charge −2": {"vertical_level_eV": 4.04, "relaxation_energy_eV": 0.58}, "at the fixed atoms of charge −3": {"vertical_level_eV": 2.98, "relaxation_energy_eV": 0.49}, "eV in a cell of twice the area": 3.39}}, {"charges": "−3/−4", "eV": {"HSE06": 4.62, "HISS": 5.06, "TASK": 4.35}, "against 4H-SiC": {"over the conduction edge": ["HSE06", "HISS", "TASK"]}, "in_HSE06": {"both_charges_can_be_the_lowest": true, "mass_weighted_distortion_angstrom_root_u": 1.6, "from the edges of 4H-SiC, eV": {"over_valence": 4.62, "under_conduction": -1.49}, "from the edges of amorphous SiO₂, eV": {"over_valence": 6.9, "under_conduction": 0.57}, "at the fixed atoms of charge −4": {"vertical_level_eV": 4.02, "relaxation_energy_eV": 0.6}, "eV in a cell of twice the area": 4.52}}], "U = E(q+1) + E(q−1) − 2E(q), in eV, by q": {"+1": {"HSE06": -0.32, "HISS": -0.08, "TASK": -0.43, "r²SCAN": -0.02}, "0": {"HSE06": 3.11, "HISS": 3.05, "TASK": 3.14, "r²SCAN": 2.85}, "−1": {"HSE06": 0.81, "HISS": 0.77, "TASK": 0.19, "r²SCAN": 0.45}, "−2": {"HISS": -0.37, "TASK": 0.09, "r²SCAN": -0.06}, "−3": {"HSE06": 1.16, "HISS": 1.14, "TASK": 1.06}}, "charge_states": [{"charge": "+2", "formation_energy_eV": {"HSE06": 1.68, "HISS": 1.27, "r²SCAN": 2.4}, "in_HSE06": {"net_spin_moment_mu_B": 0, "atoms": [{"atom": "C284", "bonds_angstrom": {"C10": 1.276, "Si26": 1.993, "Si28": 2.002, "Si23": 2.167}, "bond_angles_degrees": [89.1, 105.0, 111.2, 111.7, 112.6, 125.0], "iao_charge": -0.67}, {"atom": "C10", "bonds_angstrom": {"O233": 1.178, "C284": 1.276}, "bond_angles_degrees": [173.1], "iao_charge": 0.52, "iao_charge_in_the_clean_stack": -0.55}, {"atom": "Si23", "bonds_angstrom": {"N7": 1.734, "N9": 1.734, "C38": 1.804, "C284": 2.167}, "bond_angles_degrees": [100.4, 105.2, 108.2, 111.3, 112.2, 117.7], "iao_charge": 1.32, "iao_charge_in_the_clean_stack": 1.25}, {"atom": "Si26", "bonds_angstrom": {"N12": 1.757, "C41": 1.846, "C8": 1.901, "C284": 1.993}, "bond_angles_degrees": [101.2, 105.2, 110.6, 111.1, 111.5, 116.1], "iao_charge": 1.17, "iao_charge_in_the_clean_stack": 1.07}, {"atom": "Si28", "bonds_angstrom": {"N14": 1.753, "N15": 1.767, "C43": 1.824, "C284": 2.002}, "bond_angles_degrees": [101.5, 104.5, 106.4, 107.8, 112.4, 122.1], "iao_charge": 1.32, "iao_charge_in_the_clean_stack": 1.26}], "new_bonds_angstrom": {"C10–C284": 1.28, "Si23–C284": 2.17, "Si26–C284": 1.99, "Si28–C284": 2.0}, "broken_bonds_angstrom": {"C10–Si23": 2.5, "C10–Si26": 2.92, "C10–Si28": 2.64}, "largest_move_of_a_host_atom_angstrom": {"within 5 Å": 1.12, "beyond": 0.42}, "localised_orbitals": [{"eV": 1.76, "spin": "both", "filling": 0.0, "share_on_the_near_atoms": 0.87, "largest_shares": {"C10": 0.39, "O233": 0.12, "C284": 0.1, "Si26": 0.09}}, {"eV": 2.16, "spin": "both", "filling": 0.0, "share_on_the_near_atoms": 0.81, "largest_shares": {"C10": 0.3, "O233": 0.12, "C284": 0.11, "Si23": 0.07}}], "included_correction_for_periodic_images_eV": 0.5, "near_atoms_angstrom": {"C10": [-0.1, 0.11, 0.37], "O233": [0.07, -0.43, -0.66], "C284": [-0.26, 0.57, 1.55], "Si192": [-0.92, 0.09, -2.09], "O242": [-1.5, 1.51, -1.65], "Si23": [-0.79, -1.43, 2.21], "Si28": [1.58, 1.08, 2.16], "O271": [2.42, 0.69, -1.5], "O283": [-1.97, -1.08, -1.95], "N9": [0.5, -2.45, 1.66], "O230": [0.29, 0.18, -3.07], "N14": [2.64, -0.22, 1.68], "Si26": [-1.64, 1.9, 2.08], "N7": [-2.39, -1.77, 1.64], "Si206": [1.72, 1.0, -2.92], "Si25": [2.2, -1.93, 2.13], "N15": [1.79, 2.74, 1.57], "C8": [-3.28, 1.22, 1.37], "N12": [-1.18, 3.51, 1.56], "C38": [-0.73, -1.21, 4.0], "C43": [1.39, 1.01, 3.97], "C41": [-1.6, 1.74, 3.92]}}, "change of HSE06's formation energy in a cell of twice the area, eV": -0.02, "higher_forms_without_the_electronic_search": {"r²SCAN": [{"eV_higher": 1.45, "net_spin_moment_mu_B": 0, "new_bonds_angstrom": {"N15–C284": 1.21, "Si28–C284": 1.94, "Si30–C284": 2.02}, "broken_bonds_angstrom": {"N15–Si28": 2.79, "N15–Si30": 2.75}}]}}, {"charge": "+1", "formation_energy_eV": {"HSE06": 2.11, "HISS": 1.82, "r²SCAN": 2.3}, "in_HSE06": {"net_spin_moment_mu_B": 1, "atoms": [{"atom": "C284", "bonds_angstrom": {"C10": 1.369, "Si28": 1.941, "Si26": 1.96, "Si23": 1.982}, "bond_angles_degrees": [101.9, 108.1, 108.9, 110.2, 113.0, 114.0], "iao_charge": -0.76}, {"atom": "C10", "bonds_angstrom": {"O233": 1.239, "C284": 1.369}, "bond_angles_degrees": [129.5], "iao_charge": 0.34, "iao_charge_in_the_clean_stack": -0.55}, {"atom": "Si23", "bonds_angstrom": {"N9": 1.76, "N7": 1.767, "C38": 1.842, "C284": 1.982}, "bond_angles_degrees": [103.9, 107.7, 108.1, 109.1, 112.4, 114.9], "iao_charge": 1.27, "iao_charge_in_the_clean_stack": 1.25}, {"atom": "Si26", "bonds_angstrom": {"N12": 1.775, "C41": 1.86, "C8": 1.917, "C284": 1.96}, "bond_angles_degrees": [102.4, 105.7, 109.6, 110.4, 113.7, 114.4], "iao_charge": 1.15, "iao_charge_in_the_clean_stack": 1.07}, {"atom": "Si28", "bonds_angstrom": {"N14": 1.77, "N15": 1.787, "C43": 1.839, "C284": 1.941}, "bond_angles_degrees": [103.2, 106.0, 107.2, 108.3, 110.9, 119.9], "iao_charge": 1.29, "iao_charge_in_the_clean_stack": 1.26}], "new_bonds_angstrom": {"C10–C284": 1.37, "Si23–C284": 1.98, "Si26–C284": 1.96, "Si28–C284": 1.94}, "broken_bonds_angstrom": {"C10–Si23": 2.75, "C10–Si26": 2.72, "C10–Si28": 2.6}, "largest_move_of_a_host_atom_angstrom": {"within 5 Å": 1.22, "beyond": 0.52}, "hirshfeld_spins": {"C10": 0.57, "O233": 0.16, "C284": 0.09}, "hyperfine_couplings_MHz": [{"atom": "C10", "isotope": "C-13", "isotropic": 395.2, "principal_values": [326.4, 334.9, 524.3]}, {"atom": "C284", "isotope": "C-13", "isotropic": 51.2, "principal_values": [36.4, 41.1, 76.0]}, {"atom": "Si23", "isotope": "Si-29", "isotropic": -51.1, "principal_values": [-67.8, -43.1, -42.6]}, {"atom": "O233", "isotope": "O-17", "isotropic": -7.4, "principal_values": [-65.1, 19.0, 23.8]}], "localised_orbitals": [{"eV": 2.21, "spin": "down", "filling": 0.0, "share_on_the_near_atoms": 0.9, "largest_shares": {"C10": 0.54, "O233": 0.13, "C284": 0.09}}, {"eV": 2.57, "spin": "up", "filling": 0.0, "share_on_the_near_atoms": 0.84, "largest_shares": {"C10": 0.4, "O233": 0.12, "C284": 0.09}}, {"eV": 2.95, "spin": "down", "filling": 0.0, "share_on_the_near_atoms": 0.69, "largest_shares": {"C10": 0.29, "O233": 0.08, "C284": 0.07, "Si28": 0.05}}], "included_correction_for_periodic_images_eV": 0.13, "near_atoms_angstrom": {"C10": [-0.11, 0.53, 0.22], "O233": [-0.18, -0.4, -0.59], "C284": [-0.24, 0.52, 1.58], "Si192": [-0.93, 0.06, -2.06], "Si23": [-0.74, -1.31, 2.16], "O242": [-1.55, 1.52, -1.82], "Si28": [1.53, 1.07, 2.15], "O271": [2.4, 0.68, -1.47], "N9": [0.52, -2.44, 1.67], "O230": [0.3, 0.13, -3.05], "O283": [-2.02, -1.07, -2.07], "N14": [2.65, -0.21, 1.7], "Si26": [-1.57, 1.87, 2.08], "N7": [-2.37, -1.76, 1.65], "Si206": [1.7, 0.97, -2.89], "Si25": [2.2, -1.92, 2.13], "N15": [1.8, 2.74, 1.59], "C8": [-3.24, 1.24, 1.38], "N12": [-1.17, 3.52, 1.57], "C38": [-0.72, -1.22, 4.0], "C43": [1.41, 1.01, 3.99], "C41": [-1.59, 1.74, 3.94]}}, "change of HSE06's formation energy in a cell of twice the area, eV": 0.0, "higher_forms_without_the_electronic_search": {"HSE06": [{"eV_higher": 0.13, "net_spin_moment_mu_B": 1, "new_bonds_angstrom": {"C10–C284": 1.46, "Si192–C284": 1.98, "O233–C284": 1.2}, "broken_bonds_angstrom": {"C10–O233": 2.4, "Si192–O233": 2.45}}], "r²SCAN": [{"eV_higher": 0.11, "net_spin_moment_mu_B": 1, "new_bonds_angstrom": {"C10–C284": 1.37, "O233–C284": 1.25}, "broken_bonds_angstrom": {"C10–O233": 2.36}}, {"eV_higher": 0.18, "net_spin_moment_mu_B": 1, "new_bonds_angstrom": {"C10–C284": 1.35, "Si26–C284": 1.86, "Si28–C284": 1.89}, "broken_bonds_angstrom": {"C10–Si26": 2.79, "C10–Si28": 2.65}}, {"eV_higher": 0.59, "net_spin_moment_mu_B": 1, "new_bonds_angstrom": {"C10–C284": 1.34, "Si28–C284": 1.92, "O233–C284": 1.28}, "broken_bonds_angstrom": {"C10–Si28": 2.52, "C10–O233": 2.35}}, {"eV_higher": 0.95, "net_spin_moment_mu_B": 1, "new_bonds_angstrom": {"N12–C284": 1.23, "Si26–C284": 1.93, "Si29–C284": 1.9}, "broken_bonds_angstrom": {"N12–Si26": 2.71, "N12–Si29": 2.68}}, {"eV_higher": 1.57, "net_spin_moment_mu_B": 1, "new_bonds_angstrom": {"N15–C284": 1.24, "Si28–C284": 1.8}, "broken_bonds_angstrom": {"N15–Si28": 2.86}}]}}, {"charge": "0", "formation_energy_eV": {"HSE06": 2.22, "HISS": 2.3, "r²SCAN": 2.17}, "in_HSE06": {"net_spin_moment_mu_B": 0, "atoms": [{"atom": "C284", "bonds_angstrom": {"O233": 1.22, "C10": 1.509, "Si192": 1.854}, "bond_angles_degrees": [106.9, 119.3, 133.4], "iao_charge": 0.05}, {"atom": "C10", "bonds_angstrom": {"C284": 1.509, "Si28": 1.912, "Si26": 1.941, "Si23": 1.958}, "bond_angles_degrees": [96.6, 106.3, 108.2, 109.8, 111.2, 124.1], "iao_charge": -0.81, "iao_charge_in_the_clean_stack": -0.55}, {"atom": "O233", "bonds_angstrom": {"C284": 1.22}, "iao_charge": -0.4, "iao_charge_in_the_clean_stack": -0.66}, {"atom": "Si192", "bonds_angstrom": {"O230": 1.608, "O283": 1.611, "O242": 1.618, "C284": 1.854}, "bond_angles_degrees": [104.3, 105.1, 108.7, 111.4, 112.2, 114.9], "iao_charge": 1.67, "iao_charge_in_the_clean_stack": 1.82}], "new_bonds_angstrom": {"C10–C284": 1.51, "Si192–C284": 1.85, "O233–C284": 1.22}, "broken_bonds_angstrom": {"C10–O233": 2.36, "Si192–O233": 2.5}, "largest_move_of_a_host_atom_angstrom": {"within 5 Å": 1.37, "beyond": 0.16}, "included_correction_for_periodic_images_eV": 0.0, "near_atoms_angstrom": {"C284": [0.0, 0.0, 0.0], "O233": [0.86, -0.83, -0.24], "C10": [-0.23, 0.45, 1.42], "Si192": [-0.91, 0.29, -1.59], "Si23": [-0.73, -1.31, 2.13], "O283": [-1.99, -0.9, -1.65], "Si28": [1.48, 1.0, 2.09], "O230": [0.21, 0.25, -2.73], "O242": [-1.62, 1.75, -1.6], "O271": [2.49, 0.9, -1.43], "Si26": [-1.54, 1.77, 1.96], "N9": [0.51, -2.5, 1.71], "N14": [2.69, -0.24, 1.72], "Si206": [1.64, 1.02, -2.79], "N7": [-2.37, -1.78, 1.65], "Si25": [2.19, -1.93, 2.11], "N15": [1.79, 2.71, 1.57]}}, "change of HSE06's formation energy in a cell of twice the area, eV": 0.0, "higher_forms_without_the_electronic_search": {"r²SCAN": [{"eV_higher": 0.35, "net_spin_moment_mu_B": 0, "new_bonds_angstrom": {"C10–C284": 1.44, "Si28–O233": 1.99, "Si192–C284": 1.86, "O233–C284": 1.25}, "broken_bonds_angstrom": {"C10–O233": 2.21, "Si192–O233": 2.57}}, {"eV_higher": 0.41, "net_spin_moment_mu_B": 0, "new_bonds_angstrom": {"C10–C284": 1.47, "Si23–O233": 1.93, "Si192–C284": 1.87, "O233–C284": 1.26}, "broken_bonds_angstrom": {"C10–O233": 2.25, "Si192–O233": 2.45}}, {"eV_higher": 0.88, "net_spin_moment_mu_B": 0, "new_bonds_angstrom": {"C10–C284": 1.35, "Si26–C284": 1.82, "Si28–C284": 1.79}, "broken_bonds_angstrom": {"C10–Si26": 2.71, "C10–Si28": 2.66}}, {"eV_higher": 1.02, "net_spin_moment_mu_B": 0, "new_bonds_angstrom": {"C10–C284": 1.37, "Si28–C284": 1.84, "O233–C284": 1.33}, "broken_bonds_angstrom": {"C10–O233": 2.32}}, {"eV_higher": 1.75, "net_spin_moment_mu_B": 0, "new_bonds_angstrom": {"N12–C284": 1.26, "Si26–C284": 1.86, "Si29–C284": 1.84}, "broken_bonds_angstrom": {"N12–Si26": 2.76, "N12–Si29": 2.47}}]}}, {"charge": "−1", "formation_energy_eV": {"HSE06": 5.44, "HISS": 5.82, "r²SCAN": 4.89}, "in_HSE06": {"net_spin_moment_mu_B": 1, "atoms": [{"atom": "C284", "bonds_angstrom": {"O233": 1.359, "C10": 1.483, "Si192": 1.804}, "bond_angles_degrees": [104.5, 107.1, 142.7], "iao_charge": -0.21}, {"atom": "C10", "bonds_angstrom": {"C284": 1.483, "Si23": 1.867, "Si28": 1.871, "Si26": 1.976}, "bond_angles_degrees": [83.6, 107.4, 113.3, 114.8, 115.9, 117.7], "iao_charge": -0.81, "iao_charge_in_the_clean_stack": -0.55}, {"atom": "O233", "bonds_angstrom": {"C284": 1.359, "Si26": 1.786}, "bond_angles_degrees": [94.9], "iao_charge": -0.59, "iao_charge_in_the_clean_stack": -0.66}, {"atom": "Si192", "bonds_angstrom": {"O230": 1.618, "O283": 1.62, "O242": 1.628, "C284": 1.804}, "bond_angles_degrees": [101.2, 107.1, 109.4, 110.1, 114.0, 114.5], "iao_charge": 1.65, "iao_charge_in_the_clean_stack": 1.82}], "new_bonds_angstrom": {"C10–C284": 1.48, "Si26–O233": 1.79, "Si192–C284": 1.8, "O233–C284": 1.36}, "broken_bonds_angstrom": {"C10–O233": 2.25, "Si192–O233": 2.56}, "largest_move_of_a_host_atom_angstrom": {"within 5 Å": 2.04, "beyond": 0.28}, "hirshfeld_spins": {"C284": 0.5, "O233": 0.17, "Si192": 0.08}, "hyperfine_couplings_MHz": [{"atom": "C284", "isotope": "C-13", "isotropic": 93.3, "principal_values": [28.5, 30.1, 221.3]}, {"atom": "Si28", "isotope": "Si-29", "isotropic": -86.3, "principal_values": [-96.6, -81.4, -80.8]}, {"atom": "O233", "isotope": "O-17", "isotropic": -30.7, "principal_values": [-88.6, -3.0, -0.4]}, {"atom": "Si26", "isotope": "Si-29", "isotropic": -33.1, "principal_values": [-36.5, -32.1, -30.8]}], "localised_orbitals": [{"eV": 2.3, "spin": "up", "filling": 1.0, "share_on_the_near_atoms": 0.93, "largest_shares": {"C284": 0.47, "O233": 0.18}}], "included_correction_for_periodic_images_eV": 0.13, "near_atoms_angstrom": {"C284": [-0.48, 0.73, 0.02], "C10": [-0.23, 0.42, 1.45], "Si192": [-0.87, -0.04, -1.57], "O233": [-1.07, 1.95, 0.03], "Si23": [-0.73, -1.26, 2.07], "O230": [0.4, -0.23, -2.56], "O283": [-1.67, -1.44, -1.44], "Si28": [1.44, 1.02, 2.05], "O271": [2.5, 0.81, -1.37], "N9": [0.52, -2.45, 1.64], "Si26": [-1.52, 1.88, 1.76], "O242": [-1.83, 1.1, -2.24], "N14": [2.67, -0.23, 1.68], "Si206": [1.6, 0.83, -2.69], "N7": [-2.4, -1.75, 1.64], "Si25": [2.19, -1.91, 2.1], "N15": [1.77, 2.75, 1.57]}}, "change of HSE06's formation energy in a cell of twice the area, eV": -0.02, "higher_forms_without_the_electronic_search": {"r²SCAN": [{"eV_higher": 0.2, "net_spin_moment_mu_B": 1, "new_bonds_angstrom": {"C10–C284": 1.49, "Si23–O233": 1.77, "Si192–C284": 1.78, "O233–C284": 1.36}, "broken_bonds_angstrom": {"C10–O233": 2.27, "Si192–O233": 2.45}}, {"eV_higher": 0.27, "net_spin_moment_mu_B": 1, "new_bonds_angstrom": {"C10–C284": 1.47, "Si28–O233": 1.78, "Si192–C284": 1.78, "O233–C284": 1.34}, "broken_bonds_angstrom": {"C10–O233": 2.22, "Si192–O233": 2.61}}, {"eV_higher": 0.42, "net_spin_moment_mu_B": 1, "new_bonds_angstrom": {"C10–C284": 1.52, "Si192–C284": 1.81, "O233–C284": 1.26}, "broken_bonds_angstrom": {"C10–O233": 2.42, "Si192–O233": 2.51}}, {"eV_higher": 0.68, "net_spin_moment_mu_B": 1, "new_bonds_angstrom": {"C10–C284": 1.4, "Si23–C284": 1.76, "O233–C284": 1.4}, "broken_bonds_angstrom": {"C10–Si23": 2.73, "C10–O233": 2.39}}, {"eV_higher": 0.91, "net_spin_moment_mu_B": 1, "new_bonds_angstrom": {"C10–C284": 1.47, "Si28–C284": 1.83, "O233–C284": 1.39}, "broken_bonds_angstrom": {"C10–O233": 2.39}}, {"eV_higher": 1.23, "net_spin_moment_mu_B": 1, "new_bonds_angstrom": {"N12–C284": 1.34, "Si26–C284": 1.8, "Si29–C284": 1.8}, "broken_bonds_angstrom": {"N12–Si26": 2.76, "N12–Si29": 2.44}}, {"eV_higher": 1.35, "net_spin_moment_mu_B": 1, "new_bonds_angstrom": {"C10–C284": 1.4, "Si23–O233": 1.6, "Si23–C284": 1.84, "Si192–C284": 1.84, "Si198–O233": 1.83}, "broken_bonds_angstrom": {"C10–Si23": 2.81, "C10–O233": 4.09, "Si23–C38": 3.58, "Si192–O233": 2.99}}]}}, {"charge": "−2", "formation_energy_eV": {"HSE06": 9.46, "HISS": 10.12, "r²SCAN": 8.06}, "in_HSE06": {"net_spin_moment_mu_B": 2, "atoms": [{"atom": "C284", "bonds_angstrom": {"C10": 1.406, "Si192": 1.832, "Si23": 1.839}, "bond_angles_degrees": [109.9, 120.9, 127.1], "iao_charge": -0.63}, {"atom": "C10", "bonds_angstrom": {"C284": 1.406, "Si28": 1.827, "Si26": 1.85}, "bond_angles_degrees": [117.6, 118.7, 123.6], "iao_charge": -0.59, "iao_charge_in_the_clean_stack": -0.55}, {"atom": "Si23", "bonds_angstrom": {"O233": 1.61, "N7": 1.793, "N9": 1.805, "C284": 1.839}, "bond_angles_degrees": [104.5, 105.2, 107.6, 110.7, 113.8, 114.8], "iao_charge": 1.46, "iao_charge_in_the_clean_stack": 1.25}, {"atom": "O233", "bonds_angstrom": {"Si23": 1.61, "Si198": 1.8}, "bond_angles_degrees": [127.4], "iao_charge": -0.93, "iao_charge_in_the_clean_stack": -0.66}, {"atom": "C38", "bonds_angstrom": {"Si53": 1.786, "Si56": 1.787, "Si50": 1.803}, "bond_angles_degrees": [112.4, 113.3, 113.4], "iao_charge": -1.19, "iao_charge_in_the_clean_stack": -1.1}, {"atom": "Si192", "bonds_angstrom": {"O283": 1.582, "O230": 1.612, "O242": 1.638, "C284": 1.832}, "bond_angles_degrees": [102.3, 108.4, 108.7, 108.9, 110.8, 116.6], "iao_charge": 1.67, "iao_charge_in_the_clean_stack": 1.82}], "new_bonds_angstrom": {"C10–C284": 1.41, "Si23–O233": 1.61, "Si23–C284": 1.84, "Si192–C284": 1.83, "Si198–O233": 1.8}, "broken_bonds_angstrom": {"C10–Si23": 2.83, "C10–O233": 4.1, "Si23–C38": 3.5, "Si192–O233": 2.97}, "largest_move_of_a_host_atom_angstrom": {"within 5 Å": 3.09, "beyond": 0.21}, "hirshfeld_spins": {"C284": 0.63, "C10": 0.58, "Si23": 0.12, "Si192": 0.12}, "hyperfine_couplings_MHz": [{"atom": "C284", "isotope": "C-13", "isotropic": 17.6, "principal_values": [-17.0, -8.0, 77.7]}, {"atom": "C10", "isotope": "C-13", "isotropic": 16.7, "principal_values": [-14.8, -8.8, 73.6]}, {"atom": "Si28", "isotope": "Si-29", "isotropic": -49.5, "principal_values": [-57.5, -46.1, -44.8]}, {"atom": "Si23", "isotope": "Si-29", "isotropic": -47.8, "principal_values": [-55.9, -44.7, -42.8]}], "localised_orbitals": [{"eV": 1.09, "spin": "up", "filling": 1.0, "share_on_the_near_atoms": 0.79, "largest_shares": {"C284": 0.28, "C10": 0.23}}, {"eV": 1.35, "spin": "up", "filling": 1.0, "share_on_the_near_atoms": 0.68, "largest_shares": {"C284": 0.27, "C10": 0.19, "C38": 0.11}}, {"eV": 1.91, "spin": "up", "filling": 1.0, "share_on_the_near_atoms": 0.32, "largest_shares": {"C38": 0.37, "C10": 0.16}}, {"eV": 3.76, "spin": "down", "filling": 0.0, "share_on_the_near_atoms": 0.8, "largest_shares": {"C10": 0.28, "C284": 0.26, "Si28": 0.05, "Si26": 0.04}}, {"eV": 4.15, "spin": "down", "filling": 0.0, "share_on_the_near_atoms": 0.78, "largest_shares": {"C284": 0.32, "C10": 0.2}}], "included_correction_for_periodic_images_eV": 0.55, "near_atoms_angstrom": {"C284": [-0.47, -0.08, 0.29], "C10": [-0.2, 0.8, 1.36], "Si192": [-0.83, 0.37, -1.45], "Si23": [-0.97, -1.82, 0.61], "O230": [0.39, 0.23, -2.5], "Si28": [1.46, 1.06, 2.06], "O242": [-1.46, 1.88, -1.48], "O283": [-2.04, -0.52, -1.95], "O233": [-1.31, -2.49, -0.81], "N9": [0.43, -2.57, 1.46], "N14": [2.6, -0.24, 1.67], "O271": [2.64, 0.94, -1.39], "Si26": [-1.58, 1.84, 2.01], "Si206": [1.75, 1.05, -2.7], "N7": [-2.52, -1.87, 1.51], "Si25": [2.06, -1.93, 2.05], "N15": [1.81, 2.77, 1.58], "Si198": [-2.65, -2.06, -1.93], "C38": [-0.76, -1.22, 4.05], "Si56": [0.89, -0.74, 4.54], "Si53": [-1.99, -0.03, 4.54], "Si50": [-1.18, -2.91, 4.5]}}, "change of HSE06's formation energy in a cell of twice the area, eV": -0.02, "higher_forms_without_the_electronic_search": {"HSE06": [{"eV_higher": 0.05, "net_spin_moment_mu_B": 0, "new_bonds_angstrom": {"C10–C284": 1.36, "Si23–O233": 1.61, "Si23–C284": 1.83, "Si192–C284": 1.83, "Si198–O233": 1.83}, "broken_bonds_angstrom": {"C10–Si23": 2.84, "C10–O233": 4.09, "Si23–C38": 3.54, "Si192–O233": 2.92}}], "r²SCAN": [{"eV_higher": 0.16, "net_spin_moment_mu_B": 0, "new_bonds_angstrom": {"C10–C284": 1.37, "Si23–O233": 1.61, "Si23–C284": 1.83, "Si192–C284": 1.83, "Si198–O233": 1.83}, "broken_bonds_angstrom": {"C10–Si23": 2.84, "C10–O233": 4.09, "Si23–C38": 3.55, "Si192–O233": 2.93}}, {"eV_higher": 0.65, "net_spin_moment_mu_B": 0, "new_bonds_angstrom": {"C10–C284": 1.49, "Si26–O233": 1.83, "Si192–C284": 1.76, "Si219–O233": 1.93, "O233–C284": 1.5}, "broken_bonds_angstrom": {"C10–O233": 2.34, "Si192–O233": 2.58}}, {"eV_higher": 0.92, "net_spin_moment_mu_B": 0, "new_bonds_angstrom": {"C10–C284": 1.42, "Si26–C284": 1.73, "Si28–C284": 1.76}, "broken_bonds_angstrom": {"C10–Si26": 2.75}}, {"eV_higher": 1.12, "net_spin_moment_mu_B": 0, "new_bonds_angstrom": {"C10–C284": 1.45, "Si23–O233": 1.67, "Si28–C284": 1.96, "Si192–C284": 1.94}, "broken_bonds_angstrom": {"C10–O233": 2.6, "Si23–C38": 2.38}}, {"eV_higher": 1.45, "net_spin_moment_mu_B": 0, "new_bonds_angstrom": {"N12–C284": 1.38, "Si26–C284": 1.77, "Si29–C284": 1.77}, "broken_bonds_angstrom": {"N12–Si26": 2.73, "N12–Si29": 2.29}}]}}, {"charge": "−3", "formation_energy_eV": {"HSE06": 12.93, "HISS": 14.04, "r²SCAN": 11.17}, "in_HSE06": {"net_spin_moment_mu_B": 1, "atoms": [{"atom": "C284", "bonds_angstrom": {"C10": 1.431, "Si23": 1.781, "Si192": 1.783}, "bond_angles_degrees": [110.4, 119.7, 127.1], "iao_charge": -0.83}, {"atom": "C10", "bonds_angstrom": {"C284": 1.431, "Si28": 1.784, "Si26": 1.806}, "bond_angles_degrees": [117.9, 118.0, 123.9], "iao_charge": -0.74, "iao_charge_in_the_clean_stack": -0.55}, {"atom": "Si23", "bonds_angstrom": {"O233": 1.625, "C284": 1.781, "N9": 1.82, "N7": 1.85}, "bond_angles_degrees": [101.4, 109.2, 109.4, 110.0, 111.0, 115.6], "iao_charge": 1.44, "iao_charge_in_the_clean_stack": 1.25}, {"atom": "O233", "bonds_angstrom": {"Si23": 1.625, "Si198": 1.784}, "bond_angles_degrees": [128.1], "iao_charge": -0.93, "iao_charge_in_the_clean_stack": -0.66}, {"atom": "C38", "bonds_angstrom": {"Si56": 1.781, "Si53": 1.781, "Si50": 1.789}, "bond_angles_degrees": [113.0, 114.8, 115.0], "iao_charge": -1.2, "iao_charge_in_the_clean_stack": -1.1}, {"atom": "Si192", "bonds_angstrom": {"O283": 1.595, "O230": 1.637, "O242": 1.65, "C284": 1.783}, "bond_angles_degrees": [102.4, 104.8, 106.8, 112.9, 113.4, 115.5], "iao_charge": 1.63, "iao_charge_in_the_clean_stack": 1.82}], "new_bonds_angstrom": {"C10–C284": 1.43, "Si23–O233": 1.63, "Si23–C284": 1.78, "Si192–C284": 1.78, "Si198–O233": 1.78}, "broken_bonds_angstrom": {"C10–Si23": 2.78, "C10–O233": 4.1, "Si23–C38": 3.58, "Si192–O233": 2.96}, "largest_move_of_a_host_atom_angstrom": {"within 5 Å": 3.1, "beyond": 0.19}, "hirshfeld_spins": {"C284": 0.3, "C10": 0.29, "Si23": 0.07, "Si192": 0.07}, "hyperfine_couplings_MHz": [{"atom": "Si23", "isotope": "Si-29", "isotropic": -68.7, "principal_values": [-83.8, -62.4, -59.8]}, {"atom": "C10", "isotope": "C-13", "isotropic": 19.1, "principal_values": [-13.2, -12.7, 83.3]}, {"atom": "C284", "isotope": "C-13", "isotropic": 13.3, "principal_values": [-19.9, -19.4, 79.4]}, {"atom": "Si28", "isotope": "Si-29", "isotropic": -57.1, "principal_values": [-68.4, -53.3, -49.7]}], "localised_orbitals": [{"eV": 2.61, "spin": "up", "filling": 1.0, "share_on_the_near_atoms": 0.79, "largest_shares": {"C284": 0.38, "C10": 0.15, "C38": 0.07}}, {"eV": 3.08, "spin": "up", "filling": 1.0, "share_on_the_near_atoms": 0.78, "largest_shares": {"C10": 0.33, "C284": 0.22, "C38": 0.06}}, {"eV": 3.17, "spin": "down", "filling": 1.0, "share_on_the_near_atoms": 0.82, "largest_shares": {"C284": 0.31, "C10": 0.25}}], "included_correction_for_periodic_images_eV": 1.22, "near_atoms_angstrom": {"C284": [-0.46, -0.08, 0.25], "C10": [-0.19, 0.8, 1.35], "Si192": [-0.91, 0.39, -1.41], "Si23": [-0.89, -1.78, 0.55], "O230": [0.29, 0.32, -2.52], "Si28": [1.42, 1.02, 2.08], "O242": [-1.55, 1.91, -1.5], "O233": [-1.31, -2.48, -0.85], "O283": [-2.08, -0.5, -2.02], "N9": [0.46, -2.59, 1.46], "O271": [2.59, 0.92, -1.38], "Si26": [-1.53, 1.85, 1.94], "N14": [2.62, -0.25, 1.69], "Si206": [1.69, 1.05, -2.69], "N7": [-2.47, -1.87, 1.5], "Si25": [2.07, -1.94, 2.05], "N15": [1.81, 2.75, 1.6], "Si198": [-2.66, -2.05, -1.94], "C38": [-0.75, -1.23, 4.09], "Si56": [0.9, -0.74, 4.55], "Si53": [-1.98, -0.02, 4.52], "Si50": [-1.17, -2.92, 4.51]}}, "change of HSE06's formation energy in a cell of twice the area, eV": -0.1, "higher_forms_without_the_electronic_search": {"r²SCAN": [{"eV_higher": 0.79, "net_spin_moment_mu_B": 1, "new_bonds_angstrom": {"C10–C284": 1.51, "Si23–O233": 1.61, "Si26–C284": 1.83, "Si192–C284": 1.85}, "broken_bonds_angstrom": {"C10–O233": 2.68, "Si23–C38": 2.97}}, {"eV_higher": 1.34, "net_spin_moment_mu_B": 1, "new_bonds_angstrom": {"C10–C284": 1.56, "Si23–O233": 1.63, "Si28–C284": 1.84, "Si192–C284": 1.9}, "broken_bonds_angstrom": {"C10–O233": 2.66, "Si23–C38": 2.77}}]}}, {"charge": "−4", "formation_energy_eV": {"HSE06": 17.55, "HISS": 19.11}, "in_HSE06": {"net_spin_moment_mu_B": 0, "atoms": [{"atom": "C284", "bonds_angstrom": {"C10": 1.486, "Si192": 1.741, "Si23": 1.741}, "bond_angles_degrees": [110.9, 113.8, 131.1], "iao_charge": -1.0}, {"atom": "C10", "bonds_angstrom": {"C284": 1.486, "Si28": 1.748, "Si26": 1.766}, "bond_angles_degrees": [117.8, 118.4, 121.7], "iao_charge": -0.87, "iao_charge_in_the_clean_stack": -0.55}, {"atom": "Si23", "bonds_angstrom": {"O233": 1.638, "C284": 1.741, "N7": 1.859, "N9": 1.862}, "bond_angles_degrees": [100.7, 108.2, 108.4, 111.5, 112.9, 114.9], "iao_charge": 1.42, "iao_charge_in_the_clean_stack": 1.25}, {"atom": "O233", "bonds_angstrom": {"Si23": 1.638, "Si198": 1.755}, "bond_angles_degrees": [125.8], "iao_charge": -0.94, "iao_charge_in_the_clean_stack": -0.66}, {"atom": "C38", "bonds_angstrom": {"Si53": 1.777, "Si50": 1.778, "Si56": 1.778}, "bond_angles_degrees": [113.6, 116.7, 116.7], "iao_charge": -1.2, "iao_charge_in_the_clean_stack": -1.1}, {"atom": "Si192", "bonds_angstrom": {"O283": 1.613, "O230": 1.662, "O242": 1.671, "C284": 1.741}, "bond_angles_degrees": [101.1, 101.7, 103.3, 112.6, 114.1, 121.6], "iao_charge": 1.57, "iao_charge_in_the_clean_stack": 1.82}], "new_bonds_angstrom": {"C10–C284": 1.49, "Si23–O233": 1.64, "Si23–C284": 1.74, "Si192–C284": 1.74, "Si198–O233": 1.76}, "broken_bonds_angstrom": {"C10–Si23": 2.71, "C10–O233": 4.12, "Si23–C38": 3.66, "Si192–O233": 2.99}, "largest_move_of_a_host_atom_angstrom": {"within 5 Å": 3.14, "beyond": 0.2}, "localised_orbitals": [{"eV": 3.9, "spin": "both", "filling": 1.0, "share_on_the_near_atoms": 0.82, "largest_shares": {"C284": 0.29, "C10": 0.26, "Si23": 0.05, "Si26": 0.05}}, {"eV": 4.28, "spin": "both", "filling": 1.0, "share_on_the_near_atoms": 0.84, "largest_shares": {"C284": 0.33, "C10": 0.23, "Si23": 0.05, "Si192": 0.05}}], "included_correction_for_periodic_images_eV": 2.17, "near_atoms_angstrom": {"C284": [-0.42, -0.09, 0.19], "C10": [-0.2, 0.73, 1.41], "Si192": [-0.83, 0.36, -1.44], "Si23": [-0.93, -1.73, 0.53], "Si28": [1.4, 1.03, 2.04], "O230": [0.3, 0.37, -2.65], "O242": [-1.5, 1.89, -1.53], "O283": [-2.0, -0.53, -2.09], "O233": [-1.35, -2.52, -0.84], "N9": [0.43, -2.58, 1.47], "Si26": [-1.52, 1.77, 1.97], "O271": [2.59, 0.9, -1.4], "N14": [2.62, -0.24, 1.68], "Si206": [1.72, 1.08, -2.72], "Si25": [2.03, -1.92, 2.04], "N7": [-2.5, -1.87, 1.52], "N15": [1.83, 2.78, 1.58], "Si198": [-2.64, -2.05, -1.94], "C38": [-0.76, -1.24, 4.15], "Si56": [0.9, -0.73, 4.54], "Si53": [-1.99, -0.02, 4.53], "Si50": [-1.18, -2.93, 4.52]}}, "change of HSE06's formation energy in a cell of twice the area, eV": -0.2}], "to_add_to_HSE06's_formation_energies_eV": {"with C from 4H-SiC that is in equilibrium with the element Si": 0.55}, "charges_tried_and_not_held": {"r²SCAN": {"−4": "an electron lay in the stack's own empty states, wholly or in part"}}, "agreement_of_the_functionals": {"formation_energies_of_one_sign": "7 of 7"}, "run_times": ["r²SCAN relaxation in our DFT code, 57 runs (283 to 284 atoms): 42 to 812 s each on 16 vCPUs (AMD EPYC, AMD EPYC 9755, Intel Xeon, Intel Xeon 6975P-C, Intel Xeon Platinum 8259CL).", "search of the defect's forms with the learned potential PET-MAD, 2 runs (284 atoms): 956 to 1,337 s each on 16 vCPUs (AMD EPYC).", "r²SCAN single point with a search for lower states in our DFT code, 11 runs (283 to 284 atoms): 96 to 1,460 s each on 16 vCPUs (AMD EPYC, Intel Xeon, Intel Xeon 6975P-C, Intel Xeon Platinum 8259CL).", "r²SCAN rough single points on the proposed forms in our DFT code, 7 runs (284 atoms): 79 to 196 s each on 16 vCPUs (AMD EPYC, Intel Xeon).", "relaxations with a learned potential, and not DFT, 11 runs (284 atoms): 9 to 19 s each on one shared H100.", "HSE06 relaxation in our DFT code (283 atoms): 272 s on 16 vCPUs (AMD EPYC).", "HSE06 single point with a search for lower states in our DFT code, 16 runs (283 to 284 atoms): 31 to 71 s each on one H100.", "HSE06 relaxation in our DFT code, 17 runs (284 to 567 atoms): 14 to 85 s each on one H100.", "HISS single point with a search for lower states in our DFT code, 7 runs (284 atoms): 51 to 78 s each on one H100.", "HISS single point with a search for lower states in our DFT code (283 atoms): 56 s on one H200.", "TASK single point with a search for lower states in our DFT code, 7 runs (284 atoms): 13 to 23 s each on one H100.", "TASK single point with a search for lower states in our DFT code (283 atoms): 86 s on 16 vCPUs (AMD EPYC).", "r²SCAN relaxation in our DFT code (283 atoms): 12 s on one H100.", "HSE06 relaxation in our DFT code (566 atoms): 36 s on one H200."]}